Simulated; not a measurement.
{"formula": "KTaS5", "space_group": "P2_1/c", "property": "point defect", "of": {"defect": "Ta vacancy", "site": ["Ta", "4e", 0.0362, 0.0659, 0.7444]}, "method": {"name": "r²SCAN supercell at one k-point, searched from several starting structures in PBEsol, corrected for its size, and set against HSE06's band edges", "program": "VASP 6.6.1, with our DFT code for the band edges and the permittivity, and pydefect 0.10.1 for the correction"}, "notes": ["The remaining notes are on the crystal's structure and ground state.", "The gap in r²SCAN is typically 20 to 30% too narrow, by our tests."], "caution": "Some of these results are doubtful; see the notes after them.", "structure": {"cell": {"a": 15.388, "b": 6.466, "c": 15.615, "beta": 120.47}, "sites": [["K", "4e", 0.1493, 0.1392, 0.0852], ["K", "4e", 0.3496, 0.6371, 0.9323], ["Ta", "4e", 0.0362, 0.0659, 0.7444], ["Ta", "4e", 0.4649, 0.5815, 0.7084], ["S", "4e", 0.0402, 0.6508, 0.3775], ["S", "4e", 0.0572, 0.5966, 0.1094], ["S", "4e", 0.1112, 0.7308, 0.7378], ["S", "4e", 0.1237, 0.1622, 0.3751], ["S", "4e", 0.2046, 0.2167, 0.8128], ["S", "4e", 0.297, 0.7385, 0.6056], ["S", "4e", 0.3754, 0.6464, 0.2496], ["S", "4e", 0.3885, 0.2471, 0.6263], ["S", "4e", 0.4453, 0.083, 0.0538], ["S", "4e", 0.4594, 0.1342, 0.3372]], "relaxed_in": "r²SCAN", "starting_structure": "a measured one from the Crystallography Open Database"}, "values": {"host_band_gap_eV": 2.42, "stable_charges": [1, 0, -1], "further_charges_may_be_stable": true, "transition_levels": [{"charges": "+1/0", "above_valence_band_eV": 0.64, "below_conduction_band_eV": 1.78}, {"charges": "0/-1", "above_valence_band_eV": 2.18, "below_conduction_band_eV": 0.25}], "formation_energy_with_fermi_level_at_valence_band_top_eV": {"+3": 1.33, "+2": 1.1, "+1": 0.99, "0": 1.63, "-1": 3.81}, "formation_energy_with_fermi_level_in_mid_gap_eV": 1.63, "growth_for_these_energies": {"favours_the_defect": "most", "chemical_potentials_from_elements_at_0_K_eV": {"Ta": -3.9}, "in_equilibrium_with": ["elemental S", "solid K₃Ta₂S₁₁ from the Materials Project"]}, "opposite_growth": {"chemical_potentials_from_elements_at_0_K_eV": {"Ta": -3.63}, "in_equilibrium_with": ["solid TaS₃", "solid KTaS₃ from Alexandria"], "adds_to_formation_energy_eV": 0.28}, "unpaired_electrons": {"+1": 0, "0": 1, "-1": null}, "capture_of_a_carrier": {"charge_before": 1, "captures": "electron", "zero_phonon_line_eV": 1.78, "relaxation_energy_eV": 0.79, "mean_phonon_energy_meV": 25, "huang_rhys_factor": 30.9, "classical_barrier_to_nonradiative_capture_eV": 0.32, "emission_peak_if_radiative_eV": 1.0, "emission_width_at_300_K_eV": 0.49}}, "ground_state": {"method": "r²SCAN", "program": "our DFT code", "energy_above_hull_meV_per_atom": 0, "magnetic_order": "none"}, "notes_on_the_results": {"notes": ["Charges from +3 to −1 were calculated, in a supercell of 112 atoms whose images lie 12.9 Å apart. There, at one mean-value k-point, away from Γ, VASP relaxed 14 defect structures with PBEsol, and then, with r²SCAN, the best at each charge that the defect held. A relaxation stops, often at its first step in the second functional, once it is predicted to gain under 4 meV more in the first or 8 meV in the second, and that gain is counted. One that runs out of steps may have up to 50 meV left. The size correction (after Kumagai and Oba) uses a static permittivity taken as 6.7 to 13.0 by axis. In our DFT code's perturbation theory with r²SCAN a polar vibration is too near zero in frequency to fix the permittivity, and that vibration is taken as real and very soft. Of two sites it is on the one that is lowest at a charge of +1, by 0.81 eV in PBEsol. Its other charges were started only there, and on another site its levels may differ.", "Aligned by the mean electrostatic potential, HSE06's valence-band top lies 0.37 eV below r²SCAN's, and its conduction-band bottom 0.26 eV above r²SCAN's, whose gap is 1.79 eV with the supercell's settings. These values leave out spin–orbit coupling, which hardly changes the ground state's gap. Unless it is said below, a deep level stays put while those edges move, so its depth changes by that edge's shift.", "At a charge of +1, one S atom nearby moves 1.5 Å towards the site, and then has 2 S at 2.06 Å, while one other S atom moves 1.0 Å, and 6 atoms have between them formed 4 S–S bonds of 1.97 to 2.47 Å. At a charge of 0, with one unpaired electron and 67% of the atoms' spin on three S, one S atom nearby moves 1.6 Å towards the site, and then has 2 S at 2.06 Å, and 5 atoms have between them formed 3 S–S bonds of 1.99 to 2.07 Å. At a charge of −1, one S atom nearby moves 1.8 Å towards the site, and then has 2 S at 2.03 to 2.19 Å, and 5 atoms have between them formed 3 S–S bonds of 2.03 to 2.19 Å.", "At a charge of +3 it or the atoms near it can rearrange, but the best such structure that was found misses being stable by 0.34 eV where it comes nearest: one S atom nearby moves 1.3 Å towards the site, and then has 2 S at 2.03 to 2.09 Å, while 4 other S atoms move 0.7 to 1.1 Å, and 6 atoms have between them formed 3 S–S bonds of 2.02 to 2.05 Å.", "At a charge of +1 the defect can capture an electron from the conduction-band bottom, which frees 1.78 eV. The atoms then move, by 6.4 amu^½ Å in mass-weighted distance, and give 0.79 eV to phonons, so the emission peaks at 1.00 eV. Of that relaxation, 0.12 eV is the correction for the cell's size, mostly for the ions' polarisation beyond it. The motion and its forces are only those within the cell. By the forces that set off that motion, the phonons' mean energy is 25 meV, and so the Huang–Rhys factor is 31. That makes the band 0.33 eV wide at half its height in the cold, and 0.49 eV at 300 K. The two states' parabolas cross 0.32 eV up, which is the classical barrier to capture without light. Any error in HSE06's gap passes into these energies. Stiff modes rule the phonons' mean energy, so the Huang–Rhys factor is a lower bound. The electron is taken from its band's edge, though by this method it first traps itself in this crystal, by 0.23 eV, which would lower the zero-phonon line by as much. In our tests in GaN, this method's emission peaks were 0.15 to 0.9 eV too low.", "The spin isn't settled, since with two unpaired electrons the charge of −1 lies only about 0.12 eV higher than with none.", "A separate search, for the crystal's doping limits, found this defect lower, with a formation energy at the valence-band top of 5.54 eV at a charge of −2 and 7.86 eV at −3, though perhaps on another site. So a stable charge or a level may be missing or wrong here.", "The level (0/−1) lies inside r²SCAN's own conduction band, and would leave the gap if it moved with that edge to HSE06's. By this method, the last electron at a charge of −1 is bound hardly more deeply, if at all, than one that traps itself in the perfect crystal, which gains 0.23 eV with its self-interaction avoided. So it may belong or pass to the host, and that charge may not be stable. Each charge's spin was chosen at a k-point that splits degenerate levels, and in PBEsol unless another came close there, so a higher one may be the true one. Only the nearest neighbours are listed, so longer bonds may be left out. HSE06 often makes so wide a gap too narrow, by a few tenths of an eV or, in the widest, by over 2 eV, so levels may lie further from one edge or both than is given, and one just inside the true gap may be missed. The edges' error also passes into the formation energies of charged states, and of those with a shallow or localised carrier."], "on_the_method": {"known_error": "This sort of defect wasn't checked systematically, but donors' levels deeper than 0.1 eV were 0.4 eV from measured ones on average, and anion vacancies' 0.6 eV; formation energies were 0.5 eV off for Schottky and Frenkel pairs, nearly all in halides, and a like calculation of neutral oxygen vacancies was 0.8 eV off."}}, "run_times": {"this_property": ["Our DFT code, r²SCAN single point (56 atoms, 12 k-points): 2.0 min on 16 vCPUs (Intel Xeon).", "Our DFT code, HSE06 single point with band energies (56 atoms, 9 k-points, bands at 3 k-points): 20 min on 32 vCPUs (Intel Xeon).", "Our DFT code, r²SCAN single point with band energies (56 atoms, 20 k-points, bands at 4 k-points): 38 s on 16 vCPUs (Intel Xeon).", "Our DFT code, r²SCAN DFPT Γ-point phonons, permittivity and Born charges with their ground state (56 atoms, 15 k-points, further k-points of its own for the field's response): 9.4 min on 16 vCPUs (Intel Xeon).", "pydefect, finite-size charge corrections, 17 runs: 2 to 3 s each on 4 vCPUs, summing to 42 s.", "Its runs, timed or not, include those on the perfect crystal, and any on an element, but not those behind its hull of competing phases."]}}